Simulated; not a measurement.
{"formula": "Mn4Ir7Ge6", "space_group": "Im-3m", "property": "magnetic ground state among collinear orders", "method": {"name": "r²SCAN", "program": "dft", "known_error": "On metals of V to Ni other than oxides and halides in our tests, it told rightly whether a magnet has a net moment or is an antiferromagnet in 82 of 96, made strong magnets' net moments 14% too large on average, and gave moments to 13 of 22 that have no magnetic order. Its competing phases and elements may have used one too. Put on one zero, their energies agreed within 0.13 meV per atom in nine of ten, but about one magnetic run in fifty ended in another state."}, "notes": ["The moments are spins alone, and a site's is that within a sphere whose radius is about 0.4 of its atom's shortest bond.", "A label such as Ir1 counts that element's sites, in the structure's order.", "The values with spin–orbit coupling rest on a further run, with no atom moved and the spins started along c. All the others leave it out.", "The polarisation is averaged over about 0.1 eV.", "Moments that are too large can reverse the polarisation's sign, as they do in iron.", "In our tests r²SCAN made most magnetic metals' net moments too large, a few by over half. A weak moment can be several times too large, and even a large one may not be real."], "caution": "Some of these results are doubtful; see the notes after them.", "values": {"magnetic_order": "ferromagnetic", "kind_of_order_is_decided_in_this_method": false, "net_moment_μB_per_formula_unit": 18.48, "magnetisation_T": 0.83, "site_moments_μB": {"Mn": 4.19, "Ir1": 0.09, "Ir2": 0.31, "Ge": -0.04}, "spin_polarisation_at_fermi_level_percent": 34, "with_spin_orbit": {"sizes_of_spin_moments_μB": {"Mn": 4.18, "Ir": {"from": 0.09, "to": 0.3}}, "net_spin_moment_μB_per_formula_unit": 18.46}, "without_it_on_the_same_k_points": {"sizes_of_spin_moments_μB": {"Mn": 4.19, "Ir": {"from": 0.09, "to": 0.31}}, "net_spin_moment_μB_per_formula_unit": 18.55}, "list_of_orders": [{"order": "parallel spins", "energy_meV_per_magnetic_atom": 0}, {"order": "spins opposed in 2/3 of the Mn–Mn pairs at 4.02 Å and 2/3 at 5.68 Å", "energy_meV_per_magnetic_atom": 1.5}, {"order": "spins opposed in half of the Mn–Mn pairs at 4.02 Å and half at 5.68 Å", "energy_meV_per_magnetic_atom": 4.2}, {"order": "spins opposed in 1/3 of the Mn–Mn pairs at 4.02 Å and half at 5.68 Å", "energy_meV_per_magnetic_atom": 17.9}, {"order": "spins opposed in all of the Mn–Mn pairs at 4.02 Å and none at 5.68 Å", "energy_meV_per_magnetic_atom": 134}]}, "measured": ["Measured: ordered moment 4.11 μB (for Mn, 10 K, neutron powder diffraction)."], "structure": {"cell": {"a": 8.036}, "sites": [["Mn", "8c", 0.25, 0.25, 0.25], ["Ir", "2a", 0, 0, 0], ["Ir", "12d", 0.25, 0, 0.5], ["Ge", "12e", 0.3068, 0, 0]], "relaxed_in": "r²SCAN", "starting_structure": "a calculated one from the Materials Project"}, "ground_state": {"method": "r²SCAN", "program": "dft", "energy_above_hull_meV_per_atom": 43}, "notes_on_the_results": {"notes": ["By their coarse meshes of k-points, the list's energies can be several meV off.", "The magnetic order is undecided, since the lowest states are too close to rank with confidence. One of them has opposed spins and no net moment, and the values are for another.", "This is the lowest state found from eight collinear starts. The list's distances and energies, per Mn, are from rougher runs with fewer k-points, on the structure relaxed from parallel spins. With the two compared states relaxed and with the full k-points, the best other state lies 0.9 meV per Mn higher. The list leaves out further states, from +19.0 up."]}}